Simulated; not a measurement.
{"formula": "GeAs2Se4", "space_group": "R-3m", "property": "Seebeck coefficient against doping and temperature", "of": {"carriers": "holes"}, "method": {"name": "Boltzmann equation at a constant relaxation time, on HSE06's bands with spin–orbit coupling, as our own script fitted them to its levels and r²SCAN's", "program": "The DFT code and BoltzTraP2 26.3.1", "known_error": "In our tests on 16 doped crystals with gaps under 1 eV in r²SCAN, it missed 66 measured coefficients by 20 μV/K in the median, and nine in ten by under 70. Our checks add no k-points between the lines that a note describes, so a value can occasionally be off by several times what they show, above all where many bands cross near an edge, as in a supercell."}, "notes": ["Each mass is that of one parabolic band with as many holes and the same conductivity or Seebeck coefficient. Those are of the holes alone, and count the undoped crystal's own among them.", "The values without an axis are for grains of all orientations side by side.", "While one sign of carrier conducts, the coefficient depends on how the relaxation time changes with energy, and not on its length. The second set of values has scattering in proportion to the density of states, which in doped crystals missed measurements by more, nearly always falling short, and sometimes had the wrong sign.", "The highest power factor is sought among the dopings of 10¹⁷ to 10²¹ per cm³ that give the coefficient the carriers' own sign, and leave the Fermi level within 0.5 eV of the gap.", "Doping only moves the Fermi level in the static crystal's bands, which is crude at 10²¹ per cm³. Phonon drag and polarons are left out, and whether the crystal can be so doped or so heated isn't calculated."], "caution": "Some of these results are doubtful; see the notes after them.", "structure": {"cell": {"a": 3.82, "c": 37.696}, "sites": [["Ge", "3a", 0, 0, 0], ["As", "6c", 0, 0, 0.4239], ["Se", "6c", 0, 0, 0.1282], ["Se", "6c", 0, 0, 0.2896]], "relaxed_in": "r²SCAN+rVV10", "starting_structure": "a calculated one, made by putting other elements into a structure from the Materials Project or the Crystallography Open Database and relaxing it with the learned potential PET-OMat"}, "values": {"net_doping_per_cm3": [1e+18, 1e+19, 1e+20, 1e+21], "seebeck_coefficient_microvolt_per_K": {"300 K": [577, 380, 198, 68], "600 K": [673, 480, 286, 111], "900 K": [157, 499, 330, 142]}, "seebeck_coefficient_with_scattering_by_density_of_states_microvolt_per_K": {"300 K": [498, 302, 131, 27], "600 K": [560, 410, 220, 73], "900 K": [-303, 314, 275, 107]}, "seebeck_coefficient_by_axis_microvolt_per_K": {"a": {"300 K": [588, 391, 209, 73], "600 K": [681, 490, 295, 116], "900 K": [null, 498, 338, 148]}, "c": {"300 K": [561, 364, 182, 59], "600 K": [660, 463, 269, 98], "900 K": [432, 501, 314, 127]}}, "conductivity_over_relaxation_time_1e18_per_ohm_m_s": {"300 K": [0.085, 0.84, 8.0, 64], "600 K": [0.07, 0.69, 6.8, 56], "900 K": [0.18, 0.6, 5.7, 49]}, "conductivity_over_relaxation_time_by_axis_1e18_per_ohm_m_s": {"a": {"300 K": [0.075, 0.75, 7.4, 66], "600 K": [0.068, 0.67, 6.7, 58], "900 K": [0.2, 0.62, 5.8, 52]}, "c": {"300 K": [0.1, 1.0, 9.3, 60], "600 K": [0.074, 0.73, 7.0, 52], "900 K": [0.12, 0.58, 5.5, 44]}}, "undoped_seebeck_coefficient_microvolt_per_K": {"600 K": null, "900 K": null}, "undoped_seebeck_coefficient_with_scattering_by_density_of_states_microvolt_per_K": {"600 K": -564, "900 K": -361}, "undoped_seebeck_coefficient_by_axis_microvolt_per_K": {"a": {"600 K": -220, "900 K": -147}, "c": {"600 K": 493, "900 K": 277}}, "undoped_conductivity_over_relaxation_time_1e18_per_ohm_m_s": {"600 K": 0.0075, "900 K": 0.17}, "undoped_conductivity_over_relaxation_time_by_axis_1e18_per_ohm_m_s": {"a": {"600 K": 0.0091, "900 K": 0.21}, "c": {"600 K": 0.0043, "900 K": 0.1}}, "undoped_carriers_of_each_sign_per_cm3": {"600 K": 4.4e+16, "900 K": 1.2e+18}, "fermi_level_below_the_valence_band_top_eV": {"300 K": [-0.1, -0.04, 0.03, 0.15], "600 K": [-0.28, -0.16, -0.03, 0.13], "900 K": [-0.43, -0.29, -0.11, 0.11]}, "conductivity_mass_in_electron_masses": {"300 K": [0.33, 0.34, 0.35, 0.44], "600 K": [0.41, 0.41, 0.42, 0.5], "900 K": [0.48, 0.48, 0.49, 0.57]}, "seebeck_mass_in_electron_masses": {"300 K": [1.9, 1.9, 2.0, 2.3], "600 K": [2.1, 2.1, 2.1, 2.0], "900 K": [2.0, 2.0, 2.0, 1.9]}, "highest_power_factor_over_relaxation_time_1e10_W_per_m_K2_s": {"300 K": 37, "600 K": 80, "900 K": 100}, "doping_at_that_power_factor_per_cm3": {"300 K": 3e+20, "600 K": 5e+20, "900 K": 6e+20}, "seebeck_coefficient_at_that_power_factor_microvolt_per_K": {"300 K": 127, "600 K": 163, "900 K": 178}, "gap_of_these_bands_eV": 0.75}, "ground_state": {"method": "r²SCAN+rVV10", "program": "dft", "energy_above_hull_meV_per_atom": 73, "magnetic_order": "none"}, "notes_on_the_results": {"notes": ["The bands are r²SCAN's, corrected by a fit to HSE06's own levels at 37 k-points. Near the edges the fit misses a point that is left out of it by about 7 meV, on average.", "The bands have a gap of 0.75 eV, against a gap of 0.57 eV in r²SCAN with spin–orbit coupling. HSE06 was made self-consistent on a thin k-mesh, which can widen a narrow gap by about 0.05 eV.", "The sums count the calculated bands' states within 1.2 eV of the band edges, with BoltzTraP2's limit on the Fermi function's argument (fd._FD_XMAX) set to 60. For the second set, our script finds the mean squared velocity at each energy in bins of 0.005 meV, on up to eight randomly shifted k-meshes.", "BoltzTraP2 interpolated the bands from 4,254 k-points that symmetry leaves distinct, and misses further points near the edges by about 1 meV. The crystal's lattice planes lie up to 12.6 Å apart, so each k-point near a band edge was put on a line of 16 across the zone, at right angles to those planes. As a check, the sums were repeated with lines of half as many, and with a Fourier series that is smoother from one line to the next, each time with other random shifts. That changes the given tables of Seebeck coefficients and conductivities by 4% or less, with a coefficient's size taken as at least 86 μV/K and at most 500. Any that it changes by over 5%, or doesn't give, is null, as is an axis's coefficient wherever its conductivity is. So is any mass or power factor that rests on one, or itself changes by over 10%, or whose best doping isn't settled.", "The undoped crystal's own electrons and holes change the coefficient by 10 μV/K or more up to 10¹⁹ per cm³ at 900 K, and the second set's often at heavier doping and lower temperature too. Those values hang on the gap, and on giving electrons and holes the same relaxation time.", "The undoped values hang on the gap, and the coefficient above all on the assumption that electrons and holes have the same relaxation time. At 600 K they hold only for a perfect crystal, since a real one's defects can outnumber so few carriers. At 300 K so few carriers cross the gap that they aren't given.", "The remaining notes are on the crystal's structure and ground state.", "At its size, the gap in r²SCAN+rVV10 is typically 20 to 40% too narrow, by our tests, and can be under half the real one."]}, "run_times": {"this_property": ["r²SCAN single point (7 atoms, 100 k-points): 4 s on 4 vCPUs (Intel Xeon 6975P-C).", "r²SCAN single point (7 atoms, 256 k-points): 8 s on 4 vCPUs (AMD EPYC).", "r²SCAN single point with band energies, 3 runs (7 atoms, 128 k-points): from 7 s (bands at 11 k-points) to 17 s (bands at 47 k-points) on 4 vCPUs, summing to 40 s.", "r²SCAN+SOC single point with band energies, 9 runs (7 atoms, 128 k-points): from 10 s (bands at 30 k-points) to 23 s (bands at 99 k-points) on 16 vCPUs (AMD EPYC), summing to 2.5 min.", "r²SCAN+SOC single point with band energies (7 atoms, 128 k-points, bands at 5 k-points): 16 s on 4 vCPUs (Intel Xeon).", "Gaussian-process model of a hybrid's correction to the bands, 3 runs: 2 to 3 s each on 4 vCPUs (AMD EPYC), summing to 7 s.", "HSE06+SOC single point with band energies, 2 runs (7 atoms, 25 k-points, light settings): 69 s (bands at 18 k-points) and 77 s (bands at 14 k-points) on 16 vCPUs (AMD EPYC).", "r²SCAN+SOC single point with band energies, 28 runs (7 atoms, 128 k-points): from 12 s to 1.7 min (both of those: bands at 131 k-points) on 16 vCPUs (Intel Xeon), summing to 17 min.", "BoltzTraP2, band interpolation and Boltzmann transport, 3 runs (7 atoms, 8 bands): from 73 s (2,138 irreducible k-points) to 3.0 min (4,254 irreducible k-points) on 4 vCPUs, summing to 7.0 min.", "Together these used 6.4 vCPU-hours."]}}